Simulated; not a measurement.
{"formula": "BaMg2Au2", "space_group": "I4/mmm", "property": "electron–phonon coupling and superconductivity", "method": {"name": "Harmonic phonons and their coupling to the electrons by linear response in PBEsol, with spin–orbit coupling, and then the isotropic Eliashberg equations, with an assumed μ* of 0.13, the conventional value (arXiv:cond-mat/9604124), which we take at the phonons' root mean square energy", "program": "dft", "known_error": "In our tests on 11 heavy superconductors it gave 0.4 to 3.4 times the measured transition temperatures, and typically 0.8 times."}, "notes": ["The mesh of phonons stands for a supercell 11 Å wide. The electrons' smearing of 0.4 eV, with which the phonons were calculated, can hide a weak charge-density wave. For the sums over the Fermi surface, the phonons and their coupling were interpolated onto a much denser mesh.", "A transition temperature of zero means that none was found down to 0.1 K.", "It's in PBEsol since we don't run r²SCAN's linear response with spin–orbit coupling."], "caution": "Some of these results are doubtful; see the notes after them.", "values": {"electron_phonon_coupling_lambda": 0.31, "lambda_by_the_element_that_moves": {"Ba": 0.07, "Mg": 0.06, "Au": 0.17}, "three_lowest_branches_share_of_lambda_percent": 40, "most_strongly_coupled_share_of_the_zone_that_gives_half_of_lambda_percent": 41, "superconducting_temperature_K": 0.0, "superconducting_temperature_at_other_mu_star_K": {"0.10": 0, "0.16": 0}, "superconducting_temperature_anisotropic_K": 0.0, "sommerfeld_coefficient_with_phonon_enhancement_mJ_per_K2_per_mol_of_formula_units": 7.6, "states_of_both_spins_at_fermi_level_per_eV_per_atom": 0.49, "plasma_energy_eV": 4.4, "root_mean_square_fermi_speed_1e6_m_per_s": 0.61, "coupling_weighted_logarithmic_mean_phonon_energy_meV": 8.8, "coupling_weighted_root_mean_square_phonon_energy_meV": 14, "lambda_times_mean_square_phonon_energy_meV2": 58, "phonon_energy_below_which_half_of_lambda_lies_meV": 8.2, "highest_phonon_energy_meV": 33}, "structure": {"cell": {"a": 4.463, "c": 12.674}, "sites": [["Ba", "2a", 0, 0, 0], ["Mg", "4d", 0, 0.5, 0.25], ["Au", "4e", 0, 0, 0.3797]], "relaxed_in": "r²SCAN", "starting_structure": "a calculated one from the Open Quantum Materials Database"}, "ground_state": {"method": "r²SCAN", "program": "dft", "energy_above_hull_meV_per_atom": 0, "magnetic_order": "none"}, "notes_on_the_results": {"notes": ["The values aren't for the structure given, but for the one to which it relaxes again in PBEsol without spin–orbit coupling, where its volume is 3.0% smaller.", "With an eighth of the points on the mesh for the Fermi surface, λ comes out within 1%. The full mesh's density of states is within 3% of the converged one. The phonons' own mesh wasn't refined. The phonons were calculated directly at none of the wavevectors that would double the primitive cell, so an instability there could be missed."]}, "run_times": {"this_property": ["PBEsol single point, 2 runs (5 atoms): 3 s (75 k-points) and 6 s (800 k-points) on 4 vCPUs (Intel Xeon).", "PBEsol relaxation (5 atoms, 288 k-points, 5 steps): 8 s on 4 vCPUs (Intel Xeon).", "PBEsol+SOC DFPT electron–phonon coupling with its ground state, Boltzmann resistivity and Eliashberg equations (5 atoms, 243 k-points, 9-point q-mesh, 4,608-point fine k- and q-mesh): 42 min on 60 vCPUs (Intel Xeon).", "Together these used 42 vCPU-hours."]}}